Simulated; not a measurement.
{"formula": "In2W3O12", "space_group": "Pbcn", "property": "orbital make-up of the electronic states", "method": {"name": "r²SCAN, with Löwdin's projections of the states", "program": "our DFT code", "known_error": "In our tests on 61 crystals, our DFT code and VASP agreed within 0.05 eV on a centre and 1 point on a share nine times in ten, but another choice of orbitals often changes a share by 10 to 60% of itself, and typically moves a centre by 0.1 eV, or by 0.3 for an early metal's d and 0.7 for a metal's p."}, "notes": ["Our DFT code projects the states on free atoms' orbitals, made orthogonal by Löwdin's method, and our own script averages over energy, so counts and shares are approximate.", "A shell's centre is the mean energy of the middle 80% of its filled states, over all its element's atoms, and its marks are the means around their 10% and 90% points. Its count includes its share of the bonds, so a formally empty shell has one too.", "What a shell has below the lowest energy that is counted, as in the 2s bands of N, O and F, is left out, so its count can be short.", "Energies are from the valence-band top, and states are counted down to −12 eV, or −17 for In 5s. A shell may have gaps between its marks, so its centre is a mean and needn't be a level. Weight in a distant band can pull a mark far out, and the centre too.", "The shares of the highest filled and the lowest empty state are means over any states that are degenerate with them. Those within 0.3 eV can differ, since a flatter band nearby can outweigh that state.", "The rest of the states lies in shells that aren't named, such as most elements' outer s, or in no orbital, as between the atoms. Most metals' empty p shells aren't projected on, so their neighbours' counts and shares take in part of that weight.", "These states are calculated without spin–orbit coupling, which would split In 5p and W 5d.", "The remaining notes are on the crystal's structure and ground state.", "In a wide-gap oxide of Ti, V, Nb, Ta, Mo or W, the gap in r²SCAN is typically 0 to 15% below the measured edge of absorption, by our tests."], "structure": {"cell": {"a": 13.412, "b": 9.7, "c": 9.796}, "sites": [["In", "8d", 0.1191, 0.2508, 0.0362], ["W", "4c", 0, 0.5243, 0.25], ["W", "8d", 0.1453, 0.1012, 0.3791], ["O", "8d", 0.0282, 0.175, 0.4184], ["O", "8d", 0.0574, 0.3718, 0.876], ["O", "8d", 0.0924, 0.4181, 0.1742], ["O", "8d", 0.1402, 0.0798, 0.9039], ["O", "8d", 0.1736, 0.1334, 0.2049], ["O", "8d", 0.2372, 0.1749, 0.4866]], "relaxed_in": "r²SCAN", "starting_structure": "a calculated one from the Materials Project"}, "values": {"filled_shells": {"In 5s": {"electrons_per_atom": 0.4, "centre_eV": -5.38, "lower_mark_eV": -5.5, "upper_mark_eV": -4.2}, "In 5p": {"electrons_per_atom": 0.6, "centre_eV": -3.63, "lower_mark_eV": -4.2, "upper_mark_eV": -1.2}, "W 5d": {"electrons_per_atom": 3.2, "centre_eV": -3.25, "lower_mark_eV": -4.6, "upper_mark_eV": -2.5}, "O 2p": {"electrons_per_atom": 4.9, "centre_eV": -1.74, "lower_mark_eV": -4.2, "upper_mark_eV": -0.2}}, "shares_within_0.3_eV_of_the_valence_band_top_percent": {"O 2p": 98, "the rest": 1}, "shares_within_0.3_eV_of_the_conduction_band_bottom_percent": {"W 5d": 46, "In 5s": 18, "O 2p": 18, "In 5p": 2, "the rest": 15}, "shares_of_the_highest_filled_state_percent": {"O 2p": 99, "the rest": 1}, "shares_of_the_lowest_empty_state_percent": {"W 5d": 47, "In 5s": 19, "O 2p": 16, "In 5p": 2, "the rest": 15}}, "ground_state": {"method": "r²SCAN", "program": "our DFT code", "energy_above_hull_meV_per_atom": 9, "magnetic_order": "none"}, "run_times": {"this_property": ["Our DFT code, r²SCAN single point with density of states (68 atoms, 3×3×3 k-mesh, 180-point k-mesh for the density of states): 5.5 min on 16 vCPUs (AMD EPYC)."]}}